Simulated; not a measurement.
{"formula": "Fe3Pt", "space_group": "Pm-3m", "property": "relaxed structure and ground state", "method": {"name": "PBE", "program": "VASP 6.6.1", "in_general": "The crystal is relaxed with density functional theory in VASP, a plane-wave PAW code, using PBE, a GGA functional, with spin. DFT starts from a learned potential's guess (PET-MAD or PET-OMat) where that lies near the starting structure, and from the starting structure too where the guess goes far. A few collinear magnetic orders are tried wherever a moment survives, and the relaxation keeps the starting symmetry unless such an order lowers it. All this is at 0 K, for perfectly ordered crystals, without zero-point energy, spin–orbit coupling, a Hubbard U or long-range dispersion forces. VASP gives the energies, forces and stresses, and our own optimiser moves the atoms and the cell, with the stress corrected for the finite cutoff."}, "structure": {"cell": {"a": 3.738}, "sites": [["Fe", "3c", 0, 0.5, 0.5], ["Pt", "1a", 0, 0, 0]], "relaxed_in": "PBE", "starting_structure": "a measured one from the Crystallography Open Database", "before_relaxation": {"space_group": "Pm-3m", "cell": {"a": 3.73}, "sites": [["Fe", "3c", 0, 0.5, 0.5], ["Pt", "1a", 0, 0, 0]]}}, "values": {"volume_Å3_per_atom": 13.05, "density_g_per_cm3": 11.53, "formation_energy_eV_per_atom": -0.067, "band_gap_eV": 0.0, "magnetic_order": "ferromagnetic", "net_spin_moment_μB_per_formula_unit": 8.51, "largest_atomic_spin_moment_μB": 2.76}, "measured": ["Measured at an unlisted temperature: a = 3.730 Å (Buschow et al., Journal of Magnetism and Magnetic Materials 38, 1, 1983; COD 1523353). The relaxed volume is 0.6% larger."], "notes_on_the_results": {"notes": ["Relaxed Fe₃Pt: space group Pm-3m, 4 atoms in the primitive cell, 13.05 Å³ per atom, 11.53 g/cm³", "Neighbours: Fe has 8 Fe at 2.64 Å and 4 Pt at 2.64 Å [cuboctahedron]. Pt has 12 Fe at 2.64 Å [cuboctahedron]. The shortest Pt–Pt distance is 3.74 Å.", "Formation energy: −0.067 eV per atom, from ferromagnetic bcc Fe (space group Im-3m) and fcc Pt (space group Fm-3m).", "Magnetism: ferromagnetic, with a net moment of 8.51 μB per formula unit (μ₀M = 1.900 T). The moments within atomic spheres, whose radii are about 0.4 of each atom's shortest bond and so grow with it, are Fe 2.76, Pt 0.40 μB.", "This is the lowest state found from nine collinear starts. On the structure relaxed from parallel spins, rougher runs with fewer k-points give the states these energies in meV per Fe, by the share of Fe–Fe pairs that are opposed: parallel, 0; 1/3 at 2.64 Å and 1/3 at 3.74 Å, +33; 1/4 at 2.64 Å and half at 3.74 Å, +57; 2/3 at 2.64 Å and 1/3 at 3.74 Å, +62. With each relaxed and with the full k-points, the best other state lies 34 meV per Fe higher. The list leaves out further states, from +75 up.", "Band gap (PBE): none, so it is a metal. The density of states at the Fermi level, averaged over about 0.1 eV, is 1.09 per eV per atom. Its spin polarisation is 66%, in favour of the minority spin."]}, "run_times": {"this_calculation": ["VASP, PBE single point, 11 runs: from 19 s (4 atoms, 500 k-points, light settings) to 7.8 min (8 atoms, 1,000 k-points, spin-polarised) on 16 vCPUs, summing to 19 min.", "VASP, PBE single point (16 atoms, 108 k-points, spin-polarised, light settings): 2.9 min on 32 vCPUs (AMD EPYC).", "The learned potential PET-OMat, finite-difference Hessian to precondition DFT's relaxation, 4 runs: from 8 s to 11 s (both of those: 4 atoms) on 4 vCPUs (AMD EPYC), summing to 40 s.", "VASP, PBE relaxation, 4 runs (spin-polarised): from 56 s (4 atoms, 500 k-points, 3 steps) to 10 min (8 atoms, 192 k-points, 5 steps) on 16 vCPUs, summing to 17 min.", "VASP, PBE single point with band energies (4 atoms, 2,000 k-points, bands at 85 k-points, spin-polarised): 62 s on 16 vCPUs (AMD EPYC).", "Together these used 11 vCPU-hours."]}}